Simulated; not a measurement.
{"series": "H₂ splitting across P–O in amorphous films", "what_changes": "the film", "about": "These values are gathered from the members' own records, and the series may have further members that aren't given here. A pair of members is compared in the methods that have both. The methods disagree on it if two put it in opposite orders, each by more than any stated margin, and it's otherwise too close to tell if one is within that margin. Signs are counted likewise. A percentage is null where the mean size is within the margin. Agreement between methods doesn't show that they're right.", "quantities": [{"quantity": "the lowest top over the free gas, in eV", "methods_and_checks": ["Plane-wave PAW DFT in VASP 6.6.1, at Γ, in periodic amorphous cells with no surface, which a learned potential quenched or annealed and DFT relaxed. The learned potential PET-MAD searched the bonds, and r²SCAN+rVV10 repeated a few. The other methods are single points at its structures. A molecule H–Y splits across a bond M–X, to give M–Y and X–H. It reacts, with no second one to help it, and energies have no zero-point term. A top is a path's highest saddle, and its barrier counts from the lowest minimum found before it, inside the film. A lowest value is among the few bonds that DFT repeated, and a typical one is a mean over about three near the potential's median. Energies over the free gas include the strain of making room in a cell of fixed volume, which a surface would spare, and which can outweigh the bonds' own energies in a dense film or for a large molecule. At a metal, Y usually ends among several cations, of which M is only one and needn't be the nearest, so a film's different bonds can give much the same products. In a silicate X may have no second Si, so that the reaction there cuts no bridge between two Si. These reactions missed our thin check against measurements: the lowest energies of reaction were about 1.1 eV (530%) too low, the measured ones lay between our lowest and typical ones, and one of three orders was wrong. In small molecules all four functionals put such tops about 0.2 eV (15%) under CCSD(T)'s, so their agreement doesn't bound the error. A typical value is also unsure by about 0.2 eV (11 to 27%), from the choice of bonds. In films with a metal, a harder search moved values by up to 0.4 eV (about half their size), and a large molecule's typical ones by far more."], "members": [{"member": "borophosphosilicate glass with three B and two P to 14 Si", "note": "The path's stretches weren't all joined by saddles' own descents, so it may have a further hump.", "r²SCAN+rVV10": 0.98, "r²SCAN": 1.07, "rev-vdW-DF2": 1.01, "PBE0-D3(BJ)": 0.91}, {"member": "phosphosilicate glass with one P to eight Si", "note": "The path's stretches weren't all joined by saddles' own descents, so it may have a further hump.", "r²SCAN+rVV10": 1.66, "r²SCAN": 1.76, "rev-vdW-DF2": 1.55, "PBE0-D3(BJ)": 1.6}], "agreement": {"margin": 0.1, "all methods": {"on_each_member's_sign": {"agree": 2, "disagree": 0}, "on_each_pair's_order": {"agree": 1, "disagree": 0}}, "r²SCAN against r²SCAN+rVV10": {"on_each_member's_sign": {"agree": 2, "disagree": 0}, "on_each_pair's_order": {"agree": 1, "disagree": 0}, "mean_difference": 0.095, "mean_absolute_difference_as_percent_of_the_mean_size": 7.2, "mean_absolute_difference_in_changes_between_members_as_percent_of_their_mean_size": 1.5}, "rev-vdW-DF2 against r²SCAN+rVV10": {"on_each_member's_sign": {"agree": 2, "disagree": 0}, "on_each_pair's_order": {"agree": 1, "disagree": 0}, "mean_difference": -0.04, "mean_absolute_difference_as_percent_of_the_mean_size": 5.3, "mean_absolute_difference_in_changes_between_members_as_percent_of_their_mean_size": 20.6}, "PBE0-D3(BJ) against r²SCAN+rVV10": {"on_each_member's_sign": {"agree": 2, "disagree": 0}, "on_each_pair's_order": {"agree": 1, "disagree": 0}, "mean_difference": -0.065, "mean_absolute_difference_as_percent_of_the_mean_size": 4.9, "mean_absolute_difference_in_changes_between_members_as_percent_of_their_mean_size": 1.5}}}, {"quantity": "the barrier at the bond with the lowest top, in eV", "methods_and_checks": ["Plane-wave PAW DFT in VASP 6.6.1, at Γ, in periodic amorphous cells with no surface, which a learned potential quenched or annealed and DFT relaxed. The learned potential PET-MAD searched the bonds, and r²SCAN+rVV10 repeated a few. The other methods are single points at its structures. A molecule H–Y splits across a bond M–X, to give M–Y and X–H. It reacts, with no second one to help it, and energies have no zero-point term. A top is a path's highest saddle, and its barrier counts from the lowest minimum found before it, inside the film. A lowest value is among the few bonds that DFT repeated, and a typical one is a mean over about three near the potential's median. Energies over the free gas include the strain of making room in a cell of fixed volume, which a surface would spare, and which can outweigh the bonds' own energies in a dense film or for a large molecule. At a metal, Y usually ends among several cations, of which M is only one and needn't be the nearest, so a film's different bonds can give much the same products. In a silicate X may have no second Si, so that the reaction there cuts no bridge between two Si. These reactions missed our thin check against measurements: the lowest energies of reaction were about 1.1 eV (530%) too low, the measured ones lay between our lowest and typical ones, and one of three orders was wrong. In small molecules all four functionals put such tops about 0.2 eV (15%) under CCSD(T)'s, so their agreement doesn't bound the error. A typical value is also unsure by about 0.2 eV (11 to 27%), from the choice of bonds. In films with a metal, a harder search moved values by up to 0.4 eV (about half their size), and a large molecule's typical ones by far more."], "members": [{"member": "borophosphosilicate glass with three B and two P to 14 Si", "note": "The path's stretches weren't all joined by saddles' own descents, so it may have a further hump.", "r²SCAN+rVV10": 1.05, "r²SCAN": 1.04, "rev-vdW-DF2": 1.05, "PBE0-D3(BJ)": 0.98}, {"member": "phosphosilicate glass with one P to eight Si", "note": "The path's stretches weren't all joined by saddles' own descents, so it may have a further hump.", "r²SCAN+rVV10": 1.49, "r²SCAN": 1.5, "rev-vdW-DF2": 1.34, "PBE0-D3(BJ)": 1.44}], "agreement": {"margin": 0.1, "all methods": {"on_each_member's_sign": {"agree": 2, "disagree": 0}, "on_each_pair's_order": {"agree": 1, "disagree": 0}}, "r²SCAN against r²SCAN+rVV10": {"on_each_member's_sign": {"agree": 2, "disagree": 0}, "on_each_pair's_order": {"agree": 1, "disagree": 0}, "mean_difference": 0.0, "mean_absolute_difference_as_percent_of_the_mean_size": 0.8, "mean_absolute_difference_in_changes_between_members_as_percent_of_their_mean_size": 4.5}, "rev-vdW-DF2 against r²SCAN+rVV10": {"on_each_member's_sign": {"agree": 2, "disagree": 0}, "on_each_pair's_order": {"agree": 1, "disagree": 0}, "mean_difference": -0.075, "mean_absolute_difference_as_percent_of_the_mean_size": 5.9, "mean_absolute_difference_in_changes_between_members_as_percent_of_their_mean_size": 34.1}, "PBE0-D3(BJ) against r²SCAN+rVV10": {"on_each_member's_sign": {"agree": 2, "disagree": 0}, "on_each_pair's_order": {"agree": 1, "disagree": 0}, "mean_difference": -0.06, "mean_absolute_difference_as_percent_of_the_mean_size": 4.7, "mean_absolute_difference_in_changes_between_members_as_percent_of_their_mean_size": 4.5}}}, {"quantity": "the lowest energy of reaction, in eV", "methods_and_checks": ["Plane-wave PAW DFT in VASP 6.6.1, at Γ, in periodic amorphous cells with no surface, which a learned potential quenched or annealed and DFT relaxed. The learned potential PET-MAD searched the bonds, and r²SCAN+rVV10 repeated a few. The other methods are single points at its structures. A molecule H–Y splits across a bond M–X, to give M–Y and X–H. It reacts, with no second one to help it, and energies have no zero-point term. A top is a path's highest saddle, and its barrier counts from the lowest minimum found before it, inside the film. A lowest value is among the few bonds that DFT repeated, and a typical one is a mean over about three near the potential's median. Energies over the free gas include the strain of making room in a cell of fixed volume, which a surface would spare, and which can outweigh the bonds' own energies in a dense film or for a large molecule. At a metal, Y usually ends among several cations, of which M is only one and needn't be the nearest, so a film's different bonds can give much the same products. In a silicate X may have no second Si, so that the reaction there cuts no bridge between two Si. These reactions missed our thin check against measurements: the lowest energies of reaction were about 1.1 eV (530%) too low, the measured ones lay between our lowest and typical ones, and one of three orders was wrong. In small molecules all four functionals put such tops about 0.2 eV (15%) under CCSD(T)'s, so their agreement doesn't bound the error. A typical value is also unsure by about 0.2 eV (11 to 27%), from the choice of bonds. In films with a metal, a harder search moved values by up to 0.4 eV (about half their size), and a large molecule's typical ones by far more."], "members": [{"member": "borophosphosilicate glass with three B and two P to 14 Si", "r²SCAN+rVV10": -0.23, "r²SCAN": -0.12, "rev-vdW-DF2": -0.14, "PBE0-D3(BJ)": -0.28}, {"member": "phosphosilicate glass with one P to eight Si", "r²SCAN+rVV10": -0.38, "r²SCAN": -0.31, "rev-vdW-DF2": -0.32, "PBE0-D3(BJ)": -0.52}], "agreement": {"margin": 0.1, "all methods": {"on_each_member's_sign": {"agree": 2, "disagree": 0}, "on_each_pair's_order": {"agree": 1, "disagree": 0}}, "r²SCAN against r²SCAN+rVV10": {"on_each_member's_sign": {"agree": 2, "disagree": 0}, "on_each_pair's_order": {"agree": 1, "disagree": 0}, "mean_difference": 0.09, "mean_absolute_difference_as_percent_of_the_mean_size": 29.5, "mean_absolute_difference_in_changes_between_members_as_percent_of_their_mean_size": 26.7}, "rev-vdW-DF2 against r²SCAN+rVV10": {"on_each_member's_sign": {"agree": 2, "disagree": 0}, "on_each_pair's_order": {"agree": 1, "disagree": 0}, "mean_difference": 0.075, "mean_absolute_difference_as_percent_of_the_mean_size": 24.6, "mean_absolute_difference_in_changes_between_members_as_percent_of_their_mean_size": 20.0}, "PBE0-D3(BJ) against r²SCAN+rVV10": {"on_each_member's_sign": {"agree": 2, "disagree": 0}, "on_each_pair's_order": {"agree": 1, "disagree": 0}, "mean_difference": -0.095, "mean_absolute_difference_as_percent_of_the_mean_size": 31.1, "mean_absolute_difference_in_changes_between_members_as_percent_of_their_mean_size": 60.0}}}, {"quantity": "a typical top over the free gas, in eV", "methods_and_checks": ["Plane-wave PAW DFT in VASP 6.6.1, at Γ, in periodic amorphous cells with no surface, which a learned potential quenched or annealed and DFT relaxed. The learned potential PET-MAD searched the bonds, and r²SCAN+rVV10 repeated a few. The other methods are single points at its structures. A molecule H–Y splits across a bond M–X, to give M–Y and X–H. It reacts, with no second one to help it, and energies have no zero-point term. A top is a path's highest saddle, and its barrier counts from the lowest minimum found before it, inside the film. A lowest value is among the few bonds that DFT repeated, and a typical one is a mean over about three near the potential's median. Energies over the free gas include the strain of making room in a cell of fixed volume, which a surface would spare, and which can outweigh the bonds' own energies in a dense film or for a large molecule. At a metal, Y usually ends among several cations, of which M is only one and needn't be the nearest, so a film's different bonds can give much the same products. In a silicate X may have no second Si, so that the reaction there cuts no bridge between two Si. These reactions missed our thin check against measurements: the lowest energies of reaction were about 1.1 eV (530%) too low, the measured ones lay between our lowest and typical ones, and one of three orders was wrong. In small molecules all four functionals put such tops about 0.2 eV (15%) under CCSD(T)'s, so their agreement doesn't bound the error. A typical value is also unsure by about 0.2 eV (11 to 27%), from the choice of bonds. In films with a metal, a harder search moved values by up to 0.4 eV (about half their size), and a large molecule's typical ones by far more."], "members": [{"member": "borophosphosilicate glass with three B and two P to 14 Si", "note": "It's over 3 bonds. A doubt at one of them: The path's stretches weren't all joined by saddles' own descents, so it may have a further hump. A doubt at one of them: The path's stretches weren't all joined by saddles' own descents, so it may have a further hump. A doubt at one of them: The path's stretches weren't all joined by saddles' own descents, so it may have a further hump.", "r²SCAN+rVV10": 2.03, "r²SCAN": 2.14, "rev-vdW-DF2": 1.99, "PBE0-D3(BJ)": 2.0}, {"member": "phosphosilicate glass with one P to eight Si", "note": "It's over 3 bonds. A doubt at one of them: The path's stretches weren't all joined by saddles' own descents, so it may have a further hump. A doubt at one of them: The path's stretches weren't all joined by saddles' own descents, so it may have a further hump. A doubt at one of them: The path's stretches weren't all joined by saddles' own descents, so it may have a further hump.", "r²SCAN+rVV10": 2.17, "r²SCAN": 2.28, "rev-vdW-DF2": 2.12, "PBE0-D3(BJ)": 2.16}], "agreement": {"margin": 0.1, "all methods": {"on_each_member's_sign": {"agree": 2, "disagree": 0}, "on_each_pair's_order": {"agree": 1, "disagree": 0}}, "r²SCAN against r²SCAN+rVV10": {"on_each_member's_sign": {"agree": 2, "disagree": 0}, "on_each_pair's_order": {"agree": 1, "disagree": 0}, "mean_difference": 0.11, "mean_absolute_difference_as_percent_of_the_mean_size": 5.2, "mean_absolute_difference_in_changes_between_members_as_percent_of_their_mean_size": 0.0}, "rev-vdW-DF2 against r²SCAN+rVV10": {"on_each_member's_sign": {"agree": 2, "disagree": 0}, "on_each_pair's_order": {"agree": 1, "disagree": 0}, "mean_difference": -0.045, "mean_absolute_difference_as_percent_of_the_mean_size": 2.1, "mean_absolute_difference_in_changes_between_members_as_percent_of_their_mean_size": 7.1}, "PBE0-D3(BJ) against r²SCAN+rVV10": {"on_each_member's_sign": {"agree": 2, "disagree": 0}, "on_each_pair's_order": {"agree": 1, "disagree": 0}, "mean_difference": -0.02, "mean_absolute_difference_as_percent_of_the_mean_size": 1.0, "mean_absolute_difference_in_changes_between_members_as_percent_of_their_mean_size": 14.3}}}, {"quantity": "a typical barrier, in eV", "methods_and_checks": ["Plane-wave PAW DFT in VASP 6.6.1, at Γ, in periodic amorphous cells with no surface, which a learned potential quenched or annealed and DFT relaxed. The learned potential PET-MAD searched the bonds, and r²SCAN+rVV10 repeated a few. The other methods are single points at its structures. A molecule H–Y splits across a bond M–X, to give M–Y and X–H. It reacts, with no second one to help it, and energies have no zero-point term. A top is a path's highest saddle, and its barrier counts from the lowest minimum found before it, inside the film. A lowest value is among the few bonds that DFT repeated, and a typical one is a mean over about three near the potential's median. Energies over the free gas include the strain of making room in a cell of fixed volume, which a surface would spare, and which can outweigh the bonds' own energies in a dense film or for a large molecule. At a metal, Y usually ends among several cations, of which M is only one and needn't be the nearest, so a film's different bonds can give much the same products. In a silicate X may have no second Si, so that the reaction there cuts no bridge between two Si. These reactions missed our thin check against measurements: the lowest energies of reaction were about 1.1 eV (530%) too low, the measured ones lay between our lowest and typical ones, and one of three orders was wrong. In small molecules all four functionals put such tops about 0.2 eV (15%) under CCSD(T)'s, so their agreement doesn't bound the error. A typical value is also unsure by about 0.2 eV (11 to 27%), from the choice of bonds. In films with a metal, a harder search moved values by up to 0.4 eV (about half their size), and a large molecule's typical ones by far more."], "members": [{"member": "borophosphosilicate glass with three B and two P to 14 Si", "note": "It's over 3 bonds. A doubt at one of them: The path's stretches weren't all joined by saddles' own descents, so it may have a further hump. A doubt at one of them: The path's stretches weren't all joined by saddles' own descents, so it may have a further hump. A doubt at one of them: The path's stretches weren't all joined by saddles' own descents, so it may have a further hump.", "r²SCAN+rVV10": 2.14, "r²SCAN": 2.16, "rev-vdW-DF2": 2.1, "PBE0-D3(BJ)": 2.13}, {"member": "phosphosilicate glass with one P to eight Si", "note": "It's over 3 bonds. A doubt at one of them: The path's stretches weren't all joined by saddles' own descents, so it may have a further hump. A doubt at one of them: The path's stretches weren't all joined by saddles' own descents, so it may have a further hump. A doubt at one of them: The path's stretches weren't all joined by saddles' own descents, so it may have a further hump.", "r²SCAN+rVV10": 2.21, "r²SCAN": 2.22, "rev-vdW-DF2": 2.13, "PBE0-D3(BJ)": 2.2}], "agreement": {"margin": 0.1, "all methods": {"on_each_member's_sign": {"agree": 2, "disagree": 0}, "on_each_pair's_order": {"agree": 0, "disagree": 0, "too_close_to_tell": 1}}, "r²SCAN against r²SCAN+rVV10": {"on_each_member's_sign": {"agree": 2, "disagree": 0}, "on_each_pair's_order": {"agree": 0, "disagree": 0, "too_close_to_tell": 1}, "mean_difference": 0.015, "mean_absolute_difference_as_percent_of_the_mean_size": 0.7, "mean_absolute_difference_in_changes_between_members_as_percent_of_their_mean_size": null}, "rev-vdW-DF2 against r²SCAN+rVV10": {"on_each_member's_sign": {"agree": 2, "disagree": 0}, "on_each_pair's_order": {"agree": 0, "disagree": 0, "too_close_to_tell": 1}, "mean_difference": -0.06, "mean_absolute_difference_as_percent_of_the_mean_size": 2.8, "mean_absolute_difference_in_changes_between_members_as_percent_of_their_mean_size": null}, "PBE0-D3(BJ) against r²SCAN+rVV10": {"on_each_member's_sign": {"agree": 2, "disagree": 0}, "on_each_pair's_order": {"agree": 0, "disagree": 0, "too_close_to_tell": 1}, "mean_difference": -0.01, "mean_absolute_difference_as_percent_of_the_mean_size": 0.5, "mean_absolute_difference_in_changes_between_members_as_percent_of_their_mean_size": null}}}, {"quantity": "a typical energy of reaction, in eV", "methods_and_checks": ["Plane-wave PAW DFT in VASP 6.6.1, at Γ, in periodic amorphous cells with no surface, which a learned potential quenched or annealed and DFT relaxed. The learned potential PET-MAD searched the bonds, and r²SCAN+rVV10 repeated a few. The other methods are single points at its structures. A molecule H–Y splits across a bond M–X, to give M–Y and X–H. It reacts, with no second one to help it, and energies have no zero-point term. A top is a path's highest saddle, and its barrier counts from the lowest minimum found before it, inside the film. A lowest value is among the few bonds that DFT repeated, and a typical one is a mean over about three near the potential's median. Energies over the free gas include the strain of making room in a cell of fixed volume, which a surface would spare, and which can outweigh the bonds' own energies in a dense film or for a large molecule. At a metal, Y usually ends among several cations, of which M is only one and needn't be the nearest, so a film's different bonds can give much the same products. In a silicate X may have no second Si, so that the reaction there cuts no bridge between two Si. These reactions missed our thin check against measurements: the lowest energies of reaction were about 1.1 eV (530%) too low, the measured ones lay between our lowest and typical ones, and one of three orders was wrong. In small molecules all four functionals put such tops about 0.2 eV (15%) under CCSD(T)'s, so their agreement doesn't bound the error. A typical value is also unsure by about 0.2 eV (11 to 27%), from the choice of bonds. In films with a metal, a harder search moved values by up to 0.4 eV (about half their size), and a large molecule's typical ones by far more."], "members": [{"member": "borophosphosilicate glass with three B and two P to 14 Si", "note": "It's over 3 bonds.", "r²SCAN+rVV10": 0.26, "r²SCAN": 0.36, "rev-vdW-DF2": 0.25, "PBE0-D3(BJ)": 0.2}, {"member": "phosphosilicate glass with one P to eight Si", "note": "It's over 3 bonds.", "r²SCAN+rVV10": 0.28, "r²SCAN": 0.38, "rev-vdW-DF2": 0.31, "PBE0-D3(BJ)": 0.23}], "agreement": {"margin": 0.1, "all methods": {"on_each_member's_sign": {"agree": 2, "disagree": 0}, "on_each_pair's_order": {"agree": 0, "disagree": 0, "too_close_to_tell": 1}}, "r²SCAN against r²SCAN+rVV10": {"on_each_member's_sign": {"agree": 2, "disagree": 0}, "on_each_pair's_order": {"agree": 0, "disagree": 0, "too_close_to_tell": 1}, "mean_difference": 0.1, "mean_absolute_difference_as_percent_of_the_mean_size": 37.0, "mean_absolute_difference_in_changes_between_members_as_percent_of_their_mean_size": null}, "rev-vdW-DF2 against r²SCAN+rVV10": {"on_each_member's_sign": {"agree": 2, "disagree": 0}, "on_each_pair's_order": {"agree": 0, "disagree": 0, "too_close_to_tell": 1}, "mean_difference": 0.01, "mean_absolute_difference_as_percent_of_the_mean_size": 7.4, "mean_absolute_difference_in_changes_between_members_as_percent_of_their_mean_size": null}, "PBE0-D3(BJ) against r²SCAN+rVV10": {"on_each_member's_sign": {"agree": 2, "disagree": 0}, "on_each_pair's_order": {"agree": 0, "disagree": 0, "too_close_to_tell": 1}, "mean_difference": -0.055, "mean_absolute_difference_as_percent_of_the_mean_size": 20.4, "mean_absolute_difference_in_changes_between_members_as_percent_of_their_mean_size": null}}}]}